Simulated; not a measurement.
{"formula": "RbDyO2", "space_group": "R-3m", "property": "point defect", "of": {"defect": "Cl on O's site"}, "method": {"name": "r²SCAN supercell at one k-point, searched from several starting structures in PBEsol, relaxed in VASP, given its energies by single points in our DFT code, corrected for its size, and set against HSE06's band edges", "program": "VASP 6.6.1 for the supercells' structures, with our DFT code for their energies, our DFT code for the band edges and the permittivity, and pydefect 0.10.1 for the correction", "known_error": "Twenty donors' levels were 0.15 eV from measured ones on average, but the seven deeper than 0.1 eV were 0.4 off and the worst 1.4; formation energies were 0.5 eV off for Schottky and Frenkel pairs, nearly all in halides, and a like calculation of neutral oxygen vacancies was 0.8 eV off. All those tests but the oxygen vacancies' had VASP's energies for the supercells, and not our DFT code's. The cells weren't relaxed again in our DFT code, which would usually change the energies only slightly."}, "notes": ["Charges from +1 to −1 were calculated, in a supercell of 48 atoms whose images lie 9.7 Å apart. There, at one mean-value k-point, away from Γ, VASP relaxed nine defect structures with PBEsol, and then, with r²SCAN, the best at each charge that the defect held. A relaxation stops, often at its first step in the second functional, once it is predicted to gain under 4 meV more in the first or 8 meV in the second, and that gain is counted. One that runs out of steps may have up to 50 meV left. The size correction (after Kumagai and Oba) uses a static permittivity of 10.0 to 17.0 by axis.", "Aligned by the mean electrostatic potential, HSE06's valence-band top lies 0.72 eV below r²SCAN's, and its conduction-band bottom 0.27 eV above r²SCAN's, whose gap is 4.08 eV with the supercell's settings. The 4f electrons of Dy are held in the core, so any band edge, level or trapping that they would bring is left out. Unless it is said below, a deep level stays put while those edges move, so its depth changes by that edge's shift.", "The competing phases have Dy only as trivalent, so a real phase with another valence could raise the defect's least cost.", "The remaining notes are on the crystal's structure and ground state.", "Dy is calculated as trivalent, with its 4f electrons held in the core, so their moment and levels are left out. Its PAW file is pslibrary's, regenerated with an added f projector that was set by agreement with VASP.", "The gap in r²SCAN is usually too narrow, but the 4f levels that are left out, above all Pr's and Tb's, can really lie inside a wide gap, and make the real one narrower still."], "caution": "Some of these results are doubtful; see the notes after them.", "values": {"host_band_gap_eV": 5.08, "stable_charges": [1, 0], "further_charges_may_be_stable": true, "transition_levels": [{"charges": "+1/0", "above_valence_band_eV": 5.04, "below_conduction_band_eV": 0.04, "kind": "shallow donor"}], "formation_energy_with_fermi_level_at_valence_band_top_eV": {"+1": -0.97, "0": 4.07}, "formation_energy_with_fermi_level_in_mid_gap_eV": 1.57, "growth_for_these_energies": {"favours_the_defect": "most", "chemical_potentials_from_elements_at_0_K_eV": {"Cl": -4.45, "O": -4.25}, "in_equilibrium_with": ["elemental Rb", "solid Dy₂O₃ from the Materials Project", "solid RbCl from the Materials Project"]}}, "structure": {"cell": {"a": 3.478, "c": 19.527}, "sites": [["Rb", "3a", 0, 0, 0], ["Dy", "3b", 0, 0, 0.5], ["O", "6c", 0, 0, 0.2253]], "relaxed_in": "r²SCAN", "starting_structure": "a measured one from the Crystallography Open Database"}, "ground_state": {"method": "r²SCAN", "program": "our DFT code", "energy_above_hull_meV_per_atom": 0, "magnetic_order_without_4f_moments": "none"}, "notes_on_the_results": {"notes": ["The formation energies and levels are from single points in our DFT code with r²SCAN, at the same k-point, on the structures that VASP relaxed: the perfect cell's and the defect's at a charge of +1. The elements' energies are our DFT code's too, as the chemical potentials are. The structures, the spins, the orbitals that decide which states count and the band masses are VASP's. So are r²SCAN's own gap and band edges above. Our DFT code holds the 4f electrons of Dy in the core too, with an f projector that was set by agreement with VASP.", "The level (+1/0) is shallow: no deeper state of its electron was found by a search that began in PBEsol, and a hydrogen-like model with a calculated band mass of 0.57 free-electron masses binds it by roughly 0.038 eV.", "At a charge of +1, it has 3 Dy at 2.72 Å, 3 Rb at 2.92 Å and 3 O at 3.28 Å, where O had 3 Dy at 2.31 Å, 3 Rb at 2.91 Å and 3 O at 3.04 Å, and lies 0.4 Å off the site.", "At a charge of −1 the extra electrons spread widely from each of the search's usual starting structures that settled in PBEsol, whose conduction band lies too low. So three distorted starting structures were relaxed again at a k-point where that band lies 0.30 eV higher. None gave a settled structure with those electrons localised in the gap. A DX centre isn't ruled out.", "Cl₂ and O₂ are taken as no richer than at 1000 K and 1 bar, and all else is at 0 K. With the Fermi level less than 0.97 eV above the valence-band top its energy is below zero, so it would form until it had pushed the Fermi level back. The supercell's shape and volume were held, and the strain around this Cl reaches its images, so the formation energies may be too high or too low.", "Only the nearest neighbours are listed, so longer bonds may be left out. HSE06 often makes so wide a gap too narrow, by a few tenths of an eV or, in the widest, by over 2 eV, so levels may lie further from one edge or both than is given, and one just inside the true gap may be missed. The edges' error also passes into the formation energies of charged states, and of those with a shallow or localised carrier.", "Another form of this crystal is 2 meV per atom lower, so this one may be unstable to a distortion that this supercell can't hold."]}, "run_times": {"this_property": ["Our DFT code, r²SCAN single point (4 atoms, 196 k-points): 5 s on 4 vCPUs (AMD EPYC).", "Our DFT code, HSE06 single point with band energies (4 atoms, 81 k-points, bands at 2 k-points): 19 s on 16 vCPUs (AMD EPYC).", "Our DFT code, r²SCAN single point with band energies (4 atoms, 432 k-points, bands at 4 k-points): 7 s on 4 vCPUs (AMD EPYC).", "Our DFT code, r²SCAN DFPT Γ-point phonons, permittivity and Born charges with their ground state (4 atoms, 196 k-points, 256-point k-mesh for the field's response in a reduced basis, 672-point k-mesh for the sum of the electric susceptibility): 99 s on 4 vCPUs (Intel Xeon 6975P-C).", "pydefect, finite-size charge corrections, 8 runs: 2 s each on 4 vCPUs (AMD EPYC), summing to 16 s.", "Our DFT code, r²SCAN single point, 2 runs (48 atoms, 1 k-point): 7 s (charged cell) and 10 s on 16 vCPUs (Intel Xeon).", "Its runs, timed or not, include those on the perfect crystal, and any on an element, but not those behind its hull of competing phases."]}}